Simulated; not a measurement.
{"fragment": "AlFI", "formula": "AlFI", "face": "γ-TiAl(110)", "about": "Part of a network of reactions for the thermal atomic layer deposition of TiAl on itself. The slab was cut from the crystal at rev-vdW-DF2's lattice (a = 2.808, c = 4.064 Å), and is 8.4 Å thick, with its lowest 57% of atoms held and Al outermost. Its indices are those of the usual four-atom cell, whose a is √2 times that one. In rev-vdW-DF2 it had the lowest surface energy, by only 1 to 3%, of 8 endings of 5 low-index faces that aren't polar, each in its smallest cell, at chemical potentials midway between those of the film's equilibria with its two neighbouring solids. In rev-vdW-DF2's tests of this slab with Cl, CO and an adatom, a finer k-mesh than the energies' moved an energy of adsorption by up to 0.02 eV (1.3%), a wider cell (where the site was the same) by 0.02 eV (1.4%), and more held layers by 0.09 eV (6.0%), where the percentages are of those energies' mean size. The film is taken to be this form of the crystal, though it may grow in another, or be amorphous. The clean slab has no moment in rev-vdW-DF2, but r²SCAN+rVV10 has a magnetic state that is 5 meV an atom lower, which isn't used.", "method": "Plane-wave PAW DFT. rev-vdW-DF2 made the structures and vibrations, from starts that learned potentials proposed, and r²SCAN+rVV10, optB88-vdW and RPBE are single points on those structures. optB88-vdW is close kin to rev-vdW-DF2, so their agreement shows little, and RPBE has no dispersion, so it binds large fragments too weakly. A star marks what is adsorbed. Each fragment is alone in its cell on a clean face, where a film that grows is crowded and rough. Energies are electronic, with no zero-point energy unless they say so. The slab is Al48Ti36, with its lowest 48 atoms held, in a cell of 1.37 nm² by 25 Å, with a dipole correction. Its k-mesh is 2×2 shifted for structures and 3×3 for energies, which are extrapolated from a Gaussian smearing of 0.2 eV. Each energy had a search for lower electronic states. rev-vdW-DF2's also tested for a magnet, and the other methods have spin only where it found one. Free molecules and solids were relaxed in rev-vdW-DF2 too, in cells and meshes of their own, and each method has one cutoff for them and the slab. Atoms count as bonded within 1.22 times the sum of their covalent radii plus 0.1 Å, and hollows of different stacking aren't told apart. Wavenumbers are with the slab held still, so by the reduced mass the stretch of a bond to one of its atoms is too low, by up to about half where that atom is much the lighter.", "search": "The learned potential PET-MAD relaxed 112 starts, which were made by docking it at random sites. It then tried 64 changes to the lowest. Another learned potential relaxed 144 more starts. DFT relaxed 4 of the proposed structures.", "known_errors": ["Against 9 binding energies of H, O and small molecules on Ru, Rh and Ir, derived from measurements, the mean absolute error was 0.33 eV (29% of the mean size) in rev-vdW-DF2, 0.49 (43%) in r²SCAN+rVV10, 0.33 (29%) in optB88-vdW and 0.29 (25%) in RPBE. In rev-vdW-DF2, all of them were too strong. RPBE's error is mostly that of NH₃ and two alkanes, which it binds too weakly or not at all. In rev-vdW-DF2, 7 differences between them of over 0.2 eV (0.61 on average) were 25% off, and 100% had the right sign. So rev-vdW-DF2 missed our pass mark (0.2 eV and 25%, with differences under 50% off and 85% right in sign). Trends between faces are barely tested. No measured case had a halogen, a precursor or a large ligand, or was on Mo or a compound.", "In all 26 whole reactions that were checked against tabulated enthalpies (of metal halides, carbonyls and RuO₄), all four methods put the way from the gaseous precursor to the film too far uphill, by a mean 1.6 to 1.9 eV a molecule (47% to 57% of the mean size). Their spread doesn't show this error, and how it's shared among the steps is unknown.", "A random 75 early fragments were searched again, about three times as hard and from another seed. In rev-vdW-DF2 that found a state over 0.1 eV lower (3% of a mean formation energy) in 6 of them, by at most 0.8 eV. The larger ones among them had had about 50 to 65 starts on PET-MAD, where later ones have 112."], "first_starts_that_became_something_else_on_PET-MAD": {"AlF* + I*": 3}, "formation_energy_eV": {"reaction": "Al(solid) + HF(g) + HI(g) → AlFI* + H2(g)", "rev-vdW-DF2": -3.78, "r²SCAN+rVV10": -4.0, "optB88-vdW": -3.99, "RPBE": -3.23, "range": "0.77 eV, 21% of their mean size (0.22 eV without RPBE)", "signs": "agree"}, "in_rev-vdW-DF2": {"bonded": "Al to 4 Al and 1 Ti; F to 1 Al", "bonds_to_the_slab_Å": {"Al1–Ti(s)": [2.59], "Al1–Al(s)": [2.73, 2.83, 2.88, 2.96], "F2–Al(s)": [1.93]}, "own_bonds_Å": {"Al1–F2": 1.84, "Al1–I3": 2.55}, "bader_charge_e": -0.78, "bader_charges_e": {"Al1": 0.9, "F2": -0.98, "I3": -0.7}, "work_function_eV": {"clean": 4.29, "with_it": 4.62}, "d_band_centre_of_the_bonded_atoms_when_clean_eV": 1.13, "largest_move_of_a_slab_atom_Å": 0.2, "wavenumbers_cm-1": "18 25 84 117 157 192 271 375 480", "structure_Å": "Al1 0.00 0.00 1.28; F2 1.38 1.05 1.89; I3 -1.15 -0.88 3.37; Ti(s) -0.07 -0.16 -1.31; Al(s) -2.19 1.25 -0.01; Al(s) 2.11 1.29 0.12; Al(s) 2.02 -1.57 -0.04; Al(s) -2.18 -1.55 0.01"}, "run_times": ["a search for a fragment's poses with the learned potential PET-MAD (87 atoms): 652 s on 16 vCPUs (AMD EPYC).", "relaxations with a learned potential, and not DFT (87 atoms): 22 s on one shared H100.", "rev-vdW-DF2 relaxation of a slab, 5 runs (84 to 87 atoms): 24 to 278 s each on 16 vCPUs (AMD EPYC).", "rev-vdW-DF2 single point on a slab, with a search for lower electronic states, 3 runs (84 to 87 atoms): 22 to 421 s each on 16 vCPUs (AMD EPYC, Intel Xeon).", "r²SCAN+rVV10 single point on a slab, with a search for lower electronic states, 2 runs (84 to 87 atoms): 85 to 116 s each on 16 vCPUs (AMD EPYC).", "optB88-vdW single point on a slab, with a search for lower electronic states, 2 runs (84 to 87 atoms): 35 to 38 s each on 16 vCPUs (AMD EPYC).", "RPBE single point on a slab, with a search for lower electronic states, 2 runs (84 to 87 atoms): 26 to 47 s each on 16 vCPUs (AMD EPYC).", "rev-vdW-DF2 force constants of an adsorbate by finite differences in the DFT code (87 atoms): 303 s on 16 vCPUs (Intel Xeon)."]}